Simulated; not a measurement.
{"formula": "Ti2Ir2PdCuAl2", "space_group": "P-4m2", "property": "plasma frequency and Fermi velocity", "method": {"name": "r²SCAN", "program": "The DFT code and BoltzTraP2 26.3.1", "known_error": "In our tests on 28 metals, its plasma frequencies missed the measured ones by 13% in the median and were mostly too high, most of all in the magnets Fe and FeSn, at 1.7 and 2.6 times the measured."}, "notes": ["BoltzTraP2 interpolated the bands from 432 irreducible k-points. The sums over the Fermi surface are at 300 K, without spin–orbit coupling. The plasma frequency is Drude's, unscreened. All electrons are taken to have one mean free path λ, which isn't calculated. Correlations that make electrons heavier are left out."], "structure": {"cell": {"a": 4.328, "c": 6.087}, "sites": [["Ti", "2g", 0, 0.5, 0.2552], ["Ir", "1a", 0, 0, 0], ["Ir", "1c", 0.5, 0.5, 0.5], ["Pd", "1b", 0.5, 0.5, 0], ["Cu", "1d", 0, 0, 0.5], ["Al", "2g", 0, 0.5, 0.7454]], "relaxed_in": "r²SCAN", "starting_structure": "a calculated one from the Open Quantum Materials Database"}, "values": {"plasma_frequency_eV": 3.67, "rms_fermi_velocity_1e5_m_per_s": 3.39, "resistivity_times_mean_free_path_1e-16_ohm_m2": 12.8, "lowest_plasma_frequency_eV": 3.53, "highest_plasma_frequency_eV": 3.74, "resistivity_times_mean_free_path_along_best_axis_1e-16_ohm_m2": 12.2, "resistivity_times_mean_free_path_along_worst_axis_1e-16_ohm_m2": 14.2}, "ground_state": {"method": "r²SCAN", "program": "dft", "energy_above_hull_meV_per_atom": 27, "magnetic_order": "none"}, "notes_on_the_results": {"notes": ["The plasma frequency is 3.74 eV in the ab plane and 3.53 along c, with a root mean square of 3.67. On their own k-mesh, these sums have 0.64 states per eV and atom at the Fermi level.", "The resistivity times λ is 12.2 × 10⁻¹⁶ Ω m² in the ab plane and 14.2 along c, with a harmonic mean of 12.8."]}, "run_times": {"this_property": ["r²SCAN single point with band energies, 2 runs (8 atoms, 392 k-points): 19 s (bands at 75 k-points) and 22 s (bands at 180 k-points) on 4 vCPUs (AMD EPYC).", "r²SCAN single point with band energies, 3 runs (8 atoms, 392 k-points): from 12 s (bands at 432 k-points) to 17 s (bands at 320 k-points) on 16 vCPUs (AMD EPYC), summing to 44 s.", "BoltzTraP2, band interpolation and Boltzmann transport, 3 runs (8 atoms, 6 bands): from 3 s (75 irreducible k-points) to 4 s (432 irreducible k-points) on 4 vCPUs (AMD EPYC), summing to 11 s.", "Together these used 15 vCPU-minutes."]}}